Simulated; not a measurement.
{"formula": "Sc2(HPO3)3", "space_group": "P6_3/m", "property": "band gap", "method": {"name": "HSE06, without phonons or spin–orbit coupling, but for the values that name the coupling", "program": "dft"}, "structure": {"cell": {"a": 8.375, "c": 7.716}, "sites": [["Sc", "4f", "1/3", "2/3", 0.0459], ["H", "6h", 0.0076, 0.1766, 0.25], ["P", "6h", 0.355, 0.0421, 0.25], ["O", "6h", 0.139, 0.4997, 0.25], ["O", "12i", 0.1511, 0.7118, 0.5853]], "relaxed_in": "r²SCAN", "starting_structure": "a measured one from the Crystallography Open Database"}, "values": {"band_gap_eV": 6.77, "gap_type": "indirect, but nearly direct", "valence_top_at": "M", "conduction_bottom_at": "Γ", "least_direct_gap_eV": 6.8, "least_direct_gap_at": "Γ", "band_gap_with_spin_orbit_eV": 6.77}, "ground_state": {"method": "r²SCAN", "program": "dft", "energy_above_hull_meV_per_atom": 8, "band_gap_eV": 5.33, "magnetic_order": "none"}, "notes_on_the_results": {"notes": ["Spin–orbit coupling doesn't change the gap in r²SCAN on this structure, and so is taken not to change HSE06's."], "on_the_method": {"known_error": "In our tests on 19 crystals other than halides to which it gave over 6 eV, HSE06 missed the measured gap, mostly an edge of absorption, by 0.65 eV on average, and was usually too narrow."}}, "run_times": {"this_property": ["HSE06 single point with band energies (34 atoms, 3×3×3 k-mesh, bands at 4 k-points): 38 s on 16 vCPUs (AMD EPYC).", "r²SCAN+SOC single point with band energies (34 atoms, 3×3×3 k-mesh, with a search for the band edges over many further k-points): 21 s on 16 vCPUs (AMD EPYC).", "Together these used 16 vCPU-minutes.", "Of these, the runs added for a study of the band edges with spin–orbit coupling (methods run: r²SCAN+SOC) used 5.6 vCPU-minutes.", "A calculation may also rest on runs that weren't added for it."]}}